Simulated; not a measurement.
{"formula": "FeNi9Ge2", "space_group": "P4/mmm", "property": "orbital make-up of the electronic states", "method": {"name": "r²SCAN, with Löwdin's projections of the states", "program": "our DFT code", "known_error": "In our tests on 61 crystals, our DFT code and VASP agreed within 0.05 eV on a centre and 1 point on a share nine times in ten, but another choice of orbitals often changes a share by 10 to 60% of itself, and typically moves a centre by 0.1 eV, or by 0.3 for an early metal's d and 0.7 for a metal's p."}, "notes": ["Our DFT code projects the states on free atoms' orbitals, made orthogonal by Löwdin's method, and our own script averages over energy, so counts and shares are approximate.", "A shell's centre is the mean energy of the middle 80% of its filled states, over all its element's atoms, and its marks are the means around their 10% and 90% points. Its count includes its share of the bonds, so a formally empty shell has one too.", "Energies are from the Fermi level, and states are counted down to −12 eV, or −17 for Ge 4s and Ge 4p. A shell may have gaps between its marks, so its centre is a mean and needn't be a level. Weight in a distant band can pull a mark far out, and the centre too.", "Densities of states are of both spins, and are converged to about 5%, except beside narrow peaks and in dips. Those at the Fermi level are averaged over about 0.1 eV, so beside a steep edge they take in its tail.", "The rest of the states lies in shells that aren't named, such as most elements' outer s, or in no orbital, as between the atoms. Most metals' empty p shells aren't projected on, so their neighbours' counts and shares take in part of that weight.", "The remaining notes are on the crystal's structure and ground state.", "r²SCAN puts the magnetic metals Cr, Fe and Co too low in energy beside many of their compounds, so one that has been made can seem unstable, most of all where that element is among its competing phases.", "r²SCAN can give a metal moments that are too large, or that the real one lacks, and can choose the wrong order."], "caution": "The crystal's structure or ground state is in some doubt; see the notes after the results.", "structure": {"cell": {"a": 3.536, "c": 10.551}, "sites": [["Fe", "1a", 0, 0, 0], ["Ni", "1c", 0.5, 0.5, 0], ["Ni", "2e", 0, 0.5, 0.5], ["Ni", "2h", 0.5, 0.5, 0.3334], ["Ni", "4i", 0, 0.5, 0.1639], ["Ge", "2g", 0, 0, 0.3328]], "relaxed_in": "r²SCAN", "starting_structure": "a calculated one from the Alexandria database"}, "values": {"filled_shells": {"Fe 3d": {"electrons_per_atom": 6.5, "centre_eV": -3.8, "lower_mark_eV": -5.4, "upper_mark_eV": -1.4}, "Ni 3d": {"electrons_per_atom": 8.8, "centre_eV": -2.2, "lower_mark_eV": -4.2, "upper_mark_eV": -0.8}, "Ge 4s": {"electrons_per_atom": 1.5, "centre_eV": -9.86, "lower_mark_eV": -11.8, "upper_mark_eV": -3.4}, "Ge 4p": {"electrons_per_atom": 3.1, "centre_eV": -4.98, "lower_mark_eV": -7.4, "upper_mark_eV": -2.1}}, "states_at_the_fermi_level_per_eV_per_atom": 0.44, "mean_states_per_eV_per_atom_in_ranges_from_the_fermi_level": {"−1.5 to 0 eV": 1.66, "−0.3 to 0 eV": 0.57, "0 to 0.3 eV": 0.44, "0 to 1.5 eV": 0.62}, "shares_at_the_fermi_level_percent": {"Ni 3d": 88, "Ge 4p": 4, "Fe 3d": 2, "Ge 4s": 1, "the rest": 5}, "states_at_the_fermi_level_per_eV_per_atom_of_its_element": {"Fe 3d": 0.081, "Ni 3d": 0.52, "Ge 4s": 0.021, "Ge 4p": 0.12}}, "ground_state": {"method": "r²SCAN", "program": "our DFT code", "energy_above_hull_meV_per_atom": 12, "magnetic_order": "ferromagnetic", "kind_of_order_is_decided_in_this_method": false}, "notes_on_the_results": {"notes": ["Within 1.5 eV of the Fermi level the density of states, per eV and atom and averaged over about 0.1 eV, is highest (2.96) at −1.40 eV. Within 1.5 eV of the Fermi level it is lowest (0.41) at the upper end of that range.", "The remaining notes are on the crystal's structure and ground state.", "The magnetic order is undecided, since the lowest states are too close to rank with confidence."]}, "run_times": {"this_property": ["Our DFT code, r²SCAN single point with density of states (12 atoms, 400 k-points, 2,527-point k-mesh for the density of states, spin-polarised): 72 s on 16 vCPUs (AMD EPYC)."]}}